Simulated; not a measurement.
{"formula": "Gd3NbO7", "space_group": "Cmcm", "property": "phonon spectrum", "method": {"name": "harmonic phonons by finite displacements in r²SCAN", "program": "Our DFT code for the forces and phonopy 4.13 for the interpolation, with our own scripts for the force constants and sums", "known_error": "In our tests of r²SCAN, 11 of 136 crystals with a measured structure had an imaginary mode, and in 7 crystals whose lowest mode was at 20i to 73i cm⁻¹, VASP's lay within 9 cm⁻¹ of it."}, "notes": ["The force constants are from frozen waves at 6 distinct wavevectors, on a superlattice that is at least 12 Å across.", "The LO–TO splitting is from Born charges and ε∞ found by perturbation theory in our DFT code with PBEsol, on the crystal as relaxed in PBEsol, so the longitudinal modes and the highest frequency are less sure than the rest.", "The zone's boundary is listed only where a wave doubles the cell.", "The forces are those of its calculated ferrimagnetic order at 0 K.", "The dispersion's lines are in the reciprocal axes of the conventional cell, and run from Γ up to the wave that doubles the primitive cell. A point with * is interpolated, which is least sure for the lowest branches, and can make a real mode imaginary. At ζ = 0 the longitudinal modes have their shift for that direction.", "A negative frequency is an imaginary one.", "Wavevectors q are in the reciprocal axes of the conventional cell.", "The remaining notes are on the crystal's structure and ground state.", "A crystal with this formula and space group has been made, but this one began from another, predicted structure, and needn't have the same arrangement of atoms.", "The gap in r²SCAN is typically 20 to 30% too narrow, by our tests.", "r²SCAN can choose the wrong magnetic order, or give one to a crystal that really has none."], "caution": "Some of these results are doubtful; see the notes after them.", "values": {"has_imaginary_modes": true, "most_imaginary_frequency_cm-1": -85, "most_imaginary_at": "q = (1, 0, 0)", "highest_frequency_cm-1": 878, "optical_frequencies_at_gamma_cm-1": [-73, -73, 74, 77, 84, 86, 91, 91, 103, 114, 121, 124, 134, 144, 145, 148, 156, 157, 166, 167, 174, 182, 218, 219, 220, 223, 244, 252, 273, 281, 288, 291, 320, 321, 325, 325, 327, 333, 345, 373, 377, 379, 384, 392, 409, 421, 449, 454, 463, 464, 476, 480, 483, 488, 530, 571, 572, 580, 621, 632, 656, 737, 878], "frequencies_at_zone_boundary_cm-1": {"q = (1, 0, 0)": [-85, -76, -23, 73, 83, 90, 91, 91, 93, 97, 98, 100, 100, 104, 104, 123, 128, 130, 155, 156, 163, 166, 176, 193, 206, 211, 223, 239, 252, 260, 267, 275, 284, 288, 289, 300, 304, 335, 337, 348, 359, 362, 363, 371, 380, 389, 396, 405, 429, 445, 450, 466, 470, 515, 528, 530, 542, 554, 555, 577, 589, 637, 668, 687, 739, 874], "q = (1, 0, 1/2)": [-78, -78, 67, 67, 75, 75, 92, 92, 96, 96, 103, 103, 108, 108, 113, 113, 132, 132, 147, 147, 186, 186, 194, 194, 196, 196, 205, 205, 264, 264, 272, 272, 295, 295, 302, 302, 332, 332, 334, 334, 362, 362, 376, 376, 395, 395, 398, 398, 412, 412, 453, 453, 496, 496, 516, 516, 540, 540, 606, 606, 629, 629, 634, 634, 831, 831], "q = (0, 0, 1/2)": [-67, -67, 65, 65, 69, 69, 93, 93, 96, 96, 100, 100, 118, 118, 134, 134, 143, 143, 149, 149, 150, 150, 186, 186, 197, 197, 215, 215, 268, 268, 276, 276, 288, 288, 309, 309, 324, 324, 351, 351, 353, 353, 374, 374, 386, 386, 398, 398, 431, 431, 460, 460, 467, 467, 509, 509, 525, 525, 560, 560, 630, 630, 656, 656, 842, 842], "q = (1/2, 1/2, 0)": [-58, -30, 32, 45, 64, 64, 75, 89, 92, 97, 98, 105, 108, 122, 123, 125, 125, 137, 147, 154, 166, 166, 190, 196, 202, 219, 225, 232, 242, 255, 257, 262, 289, 289, 299, 307, 317, 323, 342, 347, 353, 353, 356, 371, 383, 389, 405, 410, 426, 437, 454, 458, 478, 489, 491, 533, 533, 550, 561, 580, 606, 634, 646, 701, 737, 875], "q = (1/2, 1/2, 1/2)": [-47, -47, 39, 39, 79, 79, 93, 93, 94, 94, 103, 103, 114, 114, 133, 133, 140, 140, 160, 160, 172, 172, 187, 187, 201, 201, 224, 224, 260, 260, 273, 273, 285, 285, 303, 303, 323, 323, 348, 348, 357, 357, 375, 375, 387, 387, 391, 391, 421, 421, 463, 463, 473, 473, 512, 512, 532, 532, 591, 591, 636, 636, 644, 644, 832, 832]}, "dispersion_cm-1": {"(ζ, 0, 0)": {"ζ = 0": [-73, -73, 0, 0, 0, 74, 78, 84, 86, 91, 91, 103, 114, 121, 124, 134, 144, 145, 153, 157, 165, 167, 174, 182, 195, 218, 219, 220, 223, 247, 252, 281, 288, 291, 313, 320, 321, 325, 327, 333, 340, 373, 377, 379, 384, 392, 409, 414, 421, 449, 454, 464, 476, 480, 483, 488, 530, 535, 572, 580, 621, 632, 656, 669, 737, 878], "ζ = 1/2*": [-79, -76, 43, 55, 64, 80, 84, 88, 88, 91, 104, 105, 108, 114, 121, 126, 130, 131, 140, 155, 162, 164, 176, 190, 196, 214, 233, 233, 234, 242, 271, 285, 295, 295, 301, 308, 309, 321, 330, 337, 337, 371, 375, 375, 380, 394, 404, 411, 424, 442, 451, 463, 469, 496, 511, 513, 529, 547, 567, 574, 611, 634, 663, 678, 739, 876], "ζ = 1": [-85, -76, -23, 73, 83, 90, 91, 91, 93, 97, 98, 100, 100, 104, 104, 123, 128, 130, 155, 156, 163, 166, 176, 193, 206, 211, 223, 239, 252, 260, 267, 275, 284, 288, 289, 300, 304, 335, 337, 348, 359, 362, 363, 371, 380, 389, 396, 405, 429, 445, 450, 466, 470, 515, 528, 530, 542, 554, 555, 577, 589, 637, 668, 687, 739, 874]}, "(0, ζ, 0)": {"ζ = 0": [-73, 0, 0, 0, 54, 74, 77, 86, 91, 91, 103, 114, 116, 121, 124, 134, 144, 148, 157, 157, 165, 167, 171, 182, 184, 218, 219, 223, 223, 244, 252, 273, 281, 291, 318, 320, 321, 325, 325, 327, 333, 345, 377, 379, 384, 392, 393, 421, 448, 454, 463, 464, 476, 479, 483, 488, 528, 530, 571, 580, 621, 632, 656, 671, 737, 878], "ζ = 1/2*": [-59, -41, 28, 47, 58, 61, 83, 84, 96, 101, 102, 103, 111, 113, 123, 123, 136, 148, 151, 152, 167, 169, 177, 195, 205, 209, 231, 233, 245, 248, 255, 264, 280, 292, 304, 311, 312, 329, 342, 345, 352, 360, 363, 364, 379, 385, 404, 412, 435, 438, 447, 455, 478, 483, 495, 536, 536, 550, 570, 573, 603, 635, 669, 672, 740, 875], "ζ = 1": [-85, -76, -23, 73, 83, 90, 91, 91, 93, 97, 98, 100, 100, 104, 104, 123, 128, 130, 155, 156, 163, 166, 176, 193, 206, 211, 223, 239, 252, 260, 267, 275, 284, 288, 289, 300, 304, 335, 337, 348, 359, 362, 363, 371, 380, 389, 396, 405, 429, 445, 450, 466, 470, 515, 528, 530, 542, 554, 555, 577, 589, 637, 668, 687, 739, 874]}, "(0, 0, ζ)": {"ζ = 0": [-73, -68, 0, 0, 0, 74, 77, 84, 86, 91, 96, 103, 114, 124, 127, 134, 145, 145, 148, 157, 157, 165, 167, 174, 182, 219, 220, 223, 244, 252, 273, 281, 288, 291, 316, 320, 321, 325, 325, 333, 345, 373, 377, 379, 384, 392, 409, 421, 424, 449, 454, 463, 464, 480, 483, 488, 530, 544, 571, 572, 580, 621, 656, 727, 737, 878], "ζ = 1/4*": [-70, -68, 36, 41, 60, 75, 81, 88, 89, 89, 105, 108, 116, 119, 127, 141, 142, 148, 149, 154, 156, 157, 167, 173, 193, 202, 216, 235, 245, 255, 277, 283, 290, 302, 306, 307, 324, 327, 328, 346, 346, 369, 378, 378, 385, 386, 406, 414, 427, 428, 461, 464, 466, 474, 489, 503, 523, 549, 550, 569, 604, 632, 649, 689, 789, 871], "ζ = 1/2": [-67, -67, 65, 65, 69, 69, 93, 93, 96, 96, 100, 100, 118, 118, 134, 134, 143, 143, 149, 149, 150, 150, 186, 186, 197, 197, 215, 215, 268, 268, 276, 276, 288, 288, 309, 309, 324, 324, 351, 351, 353, 353, 374, 374, 386, 386, 398, 398, 431, 431, 460, 460, 467, 467, 509, 509, 525, 525, 560, 560, 630, 630, 656, 656, 842, 842]}}, "density_of_states": {"bin_width_cm-1": 50, "percent_of_modes": [2, 10, 13, 9, 6, 9, 9, 10, 5, 6, 6, 3, 4, 2, 0, 1, 1, 1], "percent_imaginary": 3.2}, "mean_frequency_cm-1": null, "zero_point_energy_meV_per_atom": null, "vibrational_entropy_J_per_K_mol_atoms": null, "isochoric_heat_capacity_J_per_K_mol_atoms": null}, "structure": {"cell": {"a": 10.696, "b": 7.357, "c": 7.545}, "sites": [["Gd", "4a", 0, 0, 0], ["Gd", "8g", 0.2278, 0.292, 0.25], ["Nb", "4b", 0, 0.5, 0], ["O", "4c", 0, 0.4233, 0.25], ["O", "8g", 0.1317, 0.0226, 0.25], ["O", "16h", 0.1281, 0.3093, 0.5361]], "relaxed_in": "r²SCAN", "starting_structure": "a calculated one from the Alexandria database"}, "ground_state": {"method": "r²SCAN", "program": "our DFT code", "energy_above_hull_meV_per_atom": 16, "magnetic_order": "ferrimagnetic", "kind_of_order_is_decided_in_this_method": false}, "notes_on_the_results": {"notes": ["There are imaginary modes at 6 of the 6 wavevectors that were calculated. The lowest calculated mode is 85i cm⁻¹ at the zone-boundary point q = (1, 0, 0). It has 77% of its kinetic energy on Gd and 22% on O, and moves the atoms mostly along b. Gd moves furthest. So the crystal would distort at 0 K, unless zero-point motion prevents it. Heat can make such a structure stable, which harmonic phonons can't show.", "The optical frequencies at Γ are without the shift of the longitudinal modes, which takes none above the highest.", "The sums over the modes don't count as values, since they need every mode to be real. With every imaginary mode, which is 3.2% of all, taken as a real one of the same size, the sums over the zone give a mean frequency of 308 cm⁻¹, a zero-point energy of 57.2 meV per atom, and at 298 K an entropy of 24.3 and a heat capacity of 20.2 J/(K·mol of atoms). The lowest gap in the spectrum runs from 727 to 737 cm⁻¹.", "The remaining notes are on the crystal's structure and ground state.", "The crystal lies 16 meV per atom above another structure of this formula, one from the Materials Project in space group C222_1.", "The magnetic order is undecided, since the lowest states are too close to rank with confidence.", "The gap depends on the order: in r²SCAN and on the same k-points, another state, with opposed spins and no net moment, has a gap that is 0.24 eV wider."]}, "run_times": {"this_property": ["Our DFT code, r²SCAN single point (22 atoms, 64 k-points, spin-polarised): 66 s on 4 vCPUs (AMD EPYC).", "Our DFT code, r²SCAN single point, 90 runs (spin-polarised): from 28 s (22 atoms, 64 k-points) to 1.9 min (44 atoms, 32 k-points) on 16 vCPUs (AMD EPYC), summing to 96 min.", "Our DFT code, PBEsol single point (22 atoms, 36 k-points, spin-polarised): 17 s on 4 vCPUs (AMD EPYC).", "Our DFT code, PBEsol single point (22 atoms, 128 k-points, spin-polarised): 14 s on 16 vCPUs (AMD EPYC).", "Our DFT code, PBEsol relaxation (22 atoms, 36 k-points, spin-polarised, 6 steps): 16 s on 16 vCPUs (AMD EPYC).", "Our DFT code, PBEsol single point with band energies, 2 runs (22 atoms, 128 k-points, spin-polarised): 16 s (bands at 8 k-points) and 22 s (bands at 53 k-points) on 16 vCPUs (AMD EPYC).", "Our DFT code, PBEsol DFPT permittivity and Born charges with their ground state (22 atoms, 48 k-points, further k-points of its own for the field's response, spin-polarised): 75 s on 16 vCPUs (AMD EPYC).", "phonopy, phonon spectrum and thermal properties from given force constants (22 atoms): 5 s on 4 vCPUs (AMD EPYC).", "phonopy, phonon density of states from given force constants (22 atoms): 2 s on 4 vCPUs (AMD EPYC).", "phonopy, phonon dispersion from given force constants (22 atoms): 2 s on 4 vCPUs (AMD EPYC).", "Together these used 26 vCPU-hours."]}}